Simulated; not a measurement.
{"formula": "LuHPo", "space_group": "P-6m2", "property": "refractive index and optical absorption", "method": {"name": "r²SCAN with spin–orbit coupling, by independent particles, with the shift that would give HSE06's gap without the coupling, and without excitons, local fields or phonons", "program": "dft", "known_error": "In our tests it missed 15 measured gaps of compounds of Tl, Pb or Bi by 0.4 eV on average, mostly too low, and eight refractive indices were 4% too high."}, "notes": ["Each transition is smeared by 0.1 eV, which limits how well an onset is placed.", "The remaining notes are on the crystal's structure and ground state.", "Nearly all the compounds of Po from which the hull is built are copies of like elements' compounds, so a missing competing phase is likelier than usual.", "Without spin–orbit coupling, the gap in r²SCAN of a compound of Pb, Bi or Po can be far wider than the real one, as it is in PbTe and Bi₂Te₃.", "With spin–orbit coupling a gap in r²SCAN is usually too narrow, so it needn't be nearer the real one than the gap without."], "caution": "Some of these results are doubtful; see the notes after them.", "values": {"refractive_index_at_long_wavelengths": 3.33, "electronic_permittivity": 11.1, "refractive_index_at_589_nm": 4.0, "refractive_index_at_589_nm_by_polarisation": {"across c": 3.88, "along c": 4.22}, "birefringence_at_long_wavelengths": 0.254, "birefringence_at_589_nm": 0.348, "abbe_number": null, "onset_of_direct_absorption_at_1_per_μm_eV": 1.74, "onset_above_band_gap_eV": 0.37, "onset_of_direct_absorption_at_10_per_μm_eV": 2.49, "direct_absorption_at_589_nm_per_μm": 5.2, "efficiency_of_an_ideal_solar_cell_0.5_μm_thick_by_direct_absorption_percent": 21.1}, "structure": {"cell": {"a": 3.985, "c": 4.285}, "sites": [["Lu", "1a", 0, 0, 0], ["H", "1c", "1/3", "2/3", 0], ["Po", "1f", "2/3", "1/3", 0.5]], "relaxed_in": "r²SCAN", "starting_structure": "a guess, made by putting other elements into another crystal's structure, with its cell estimated from like compounds, by learned potentials and a fit to DFT's volumes"}, "ground_state": {"method": "r²SCAN", "program": "dft", "energy_above_hull_meV_per_atom": 39, "magnetic_order": "none"}, "notes_on_the_results": {"notes": ["Every transition is moved up by 0.36 eV, which without the coupling would make the least direct gap 2.24 eV, as in HSE06. The coupling narrows r²SCAN's least direct gap by 0.59 eV, to 1.29 eV, which the shift makes 1.65 eV. It narrows r²SCAN's band gap by 0.45 eV, and the same change turns the 1.82 eV in HSE06 into 1.37 eV.", "The polarisations' onsets lie close together: their spread, from where one reaches 1 per μm to where all do, is 0.05 eV.", "Up to 9 eV, the mean ε₂, smoothed by 0.1 eV, has peaks of 15 at 2.9 eV and 18 at 4.2 eV.", "Light of 589 nm lies above the direct gap, so the index there is the real part of a complex one, which we haven't tested and which can change fast with the wavelength. The mean index rises by 0.6907 from 656 to 486 nm, for an Abbe number of 4.3, which doesn't count, since the crystal absorbs at or near those wavelengths.", "Sunlight (AM1.5G) offers 34.0 mA/cm² above the band gap of 1.37 eV, of which a film 500 nm thick on a mirror, with no reflection at its front, absorbs 21.6 by direct transitions. With only the radiative loss of a perfect absorber with that gap, a film's efficiency would be 21.1%.", "Without the coupling, by the same functional and shift, absorption would reach 1 per μm at 2.25 eV, which is 0.43 eV above its band gap of 1.82 eV; the spread between polarisations would be 0.19 eV; the index at 589 nm would be 3.72; a film's efficiency would be 13.1%."]}, "run_times": {"this_property": ["r²SCAN single point (3 atoms, 6×6×6 k-mesh): 4 s on 4 vCPUs (AMD EPYC).", "HSE06 single point with band energies (3 atoms, 6×6×6 k-mesh, bands at 1 k-point): 10 s on 16 vCPUs (AMD EPYC).", "r²SCAN+SOC single point with band energies (3 atoms, 6×6×6 k-mesh, with a search for the band edges over many further k-points): 49 s on 4 vCPUs (AMD EPYC).", "r²SCAN+SOC single point with independent-particle optics (3 atoms, 7×7×7 k-mesh, 42×42×42 k-mesh for the optics, 36 empty bands): 16 min on 16 vCPUs (AMD EPYC).", "r²SCAN single point with independent-particle optics (3 atoms, 7×7×7 k-mesh, 42×42×42 k-mesh for the optics, 18 empty bands): 2.4 min on 16 vCPUs (AMD EPYC).", "r²SCAN single point with independent-particle optics (3 atoms, 7×7×7 k-mesh, 18 empty bands, k·p interpolation between the k-points): 44 s on 4 vCPUs (AMD EPYC).", "Together these used 5.1 vCPU-hours."]}}